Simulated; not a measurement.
{"material": "amorphous Ga₇₀Zn₃₀ oxide", "family": "amorphous oxide semiconductors", "design": {"base": "Ga", "second": "Zn", "second_percent": 30, "third": null, "third_percent": 0, "fourth": null, "fourth_percent": 0}, "nominal_atomic_percent": {"Ga": 29.79, "O": 57.45, "Zn": 12.77}, "method": "One cell of this glass, which learned potentials quenched from the melt and DFT then relaxed. One cell's values scatter about the glass's. Springs kept the hot anions from pairing. So fast a quench leaves more disorder than a real glass has, and the composition may really crystallise or unmix. VASP then calculated the cells in r²SCAN+rVV10 at one k-point, without spin. A cell counts as relaxed if no force is over 0.15 eV/Å. A learned potential proposes how the ions follow a strain or a field, and directions in which it slides are pinned. That can leave one cell's modulus a fifth too high. The moduli are Voigt's averages, an upper bound. Neighbours are counted within 1.32 times the cation's usual distance to its three nearest anions, and their means are over the cations. The mean bond length averages each kind of bond's median. The formation energy is from the elements' crystals and molecules, whose runs had their own cutoff and k-meshes, with no correction. The electrons' responses are plain r²SCAN's. ε∞ is from our DFT code, by perturbation theory on a 3×3×3 mesh, with the cells as VASP had relaxed them. The ions' part of κ is VASP's, with Born charges from a finite field at one k-point. The spectrum is VASP's, of independent electrons on a 3×3×3 mesh, with the empty bands raised by HSE06's shift. Tauc's line is fitted where α is 30,000 to 200,000 per cm, and no gap is given where it ends well below the cells' lowest transitions. The index is at 633 nm, from our DFT code's ε∞, with that spectrum's dispersion.", "check_against_measurements": {"summary": "Against measurements on dense films and bulk glasses of oxides and oxynitrides, this method's mean error, and its root-mean-square error in a change, were: density 1% low and 5% (45 cases); Young's modulus 18% low and 21% (29 cases); index 1% high and 3% (34 cases); dielectric constant κ 3% low and 37% (76 cases); Tauc gap 13% low and 23% (31 cases, and 1 with no value). Over amorphous materials of all sorts, they were 1% high and 2% for 50 bond lengths, and 1% high and 13% for 53 coordination numbers. No formation energy or thermal conductivity was compared. Those cases had ε∞ from VASP's finite field at one k-point, so the index and κ with our DFT code's ε∞ haven't been compared with measurements.", "properties": {"density": {"bar": "met", "least_change_taken_as_resolved": "12%"}, "Young's modulus": {"bar": "missed, with an error in a change of 21% (23% among films), against a bar of 11% and 64% for predicting no change", "least_change_taken_as_resolved": "26%"}, "refractive index": {"bar": "missed, with an error in a change of 4.1% among films, against a bar of 3.5% and 19% for predicting no change", "least_change_taken_as_resolved": "7%"}, "dielectric constant κ": {"bar": "missed, with an error in a change of 37% (45% among films), against a bar of 15% and 90% for predicting no change", "least_change_taken_as_resolved": "57%"}, "mean bond length": {"bar": "missed, with an error in a change of 2.7% among films, against a bar of 2% and 22% for predicting no change", "least_change_taken_as_resolved": "4%"}, "mean coordination number": {"bar": "missed, with an error in a change of 13% (15% among films), against a bar of 10% and 69% for predicting no change", "least_change_taken_as_resolved": "17%"}}}, "atoms_in_the_cell": {"Ga": 30, "O": 58, "Zn": 13}, "density_g_per_cm3": 5.256, "youngs_modulus_gpa": 114.025, "mean_coordination": 4.395, "mean_bond_length_angstrom": 1.906, "formation_energy_ev_per_atom": -1.895, "static_dielectric_constant": 10.951, "refractive_index": 1.946, "bulk_modulus_gpa": 116.399, "shear_modulus_gpa": 42.651, "electronic_dielectric_constant": 3.663, "hse06_gap_between_levels_at_gamma_ev": 3.211, "failures": [], "structure_from_the_learned_potential": {"cubic_cell_side_angstrom": 10.718, "positions_angstrom": {"Ga": [[9.835, 2.764, 8.863], [1.708, 7.441, 2.391], [4.902, 1.405, 6.926], [3.766, 2.548, 2.806], [9.949, 10.399, 9.031], [8.269, 3.957, 2.522], [10.268, 8.349, 0.578], [7.606, 5.002, 7.311], [2.1, 1.308, 5.243], [9.974, 10.538, 6.057], [5.833, 9.98, 4.747], [7.002, 6.523, 4.901], [8.631, 1.123, 3.95], [1.809, 1.007, 10.277], [3.055, 5.664, 0.4], [7.052, 1.092, 9.403], [9.855, 2.101, 1.238], [10.28, 3.155, 6.137], [10.514, 5.604, 10.001], [7.503, 4.146, 10.399], [8.272, 6.698, 1.756], [4.429, 4.834, 6.599], [10.104, 6.234, 4.39], [6.264, 8.998, 0.19], [5.128, 7.845, 2.548], [5.234, 9.355, 8.142], [3.03, 8.856, 10.549], [4.063, 5.244, 3.455], [5.252, 6.324, 9.21], [4.614, 2.948, 10.452]], "O": [[10.444, 7.715, 5.352], [9.937, 0.873, 2.568], [6.92, 8.004, 1.636], [9.239, 10.053, 4.474], [6.349, 2.764, 9.766], [4.625, 3.55, 4.077], [10.075, 3.68, 2.236], [7.067, 0.149, 3.246], [4.857, 6.44, 7.426], [6.914, 5.359, 9.044], [3.074, 2.264, 9.721], [9.612, 8.263, 2.347], [4.521, 9.272, 3.577], [9.56, 9.493, 7.479], [1.315, 5.106, 0.232], [1.047, 10.659, 8.949], [7.392, 5.069, 1.307], [6.693, 0.022, 0.126], [7.824, 2.843, 3.869], [4.869, 2.123, 1.401], [2.954, 4.141, 2.214], [8.016, 2.512, 1.089], [2.463, 10.495, 0.753], [3.41, 6.653, 2.106], [0.231, 1.983, 10.53], [9.354, 4.141, 9.998], [2.906, 1.14, 3.574], [3.414, 5.821, 5.12], [1.384, 8.02, 0.645], [8.814, 1.196, 8.918], [4.567, 8.754, 0.944], [6.334, 4.813, 5.84], [9.386, 9.67, 10.55], [10.515, 4.914, 5.573], [1.092, 10.515, 5.712], [8.768, 3.6, 7.385], [1.315, 2.921, 5.162], [5.909, 0.395, 8.143], [2.31, 8.139, 6.878], [3.353, 6.999, 9.787], [0.529, 2.722, 7.735], [9.451, 1.56, 5.638], [8.434, 5.922, 3.545], [1.664, 9.012, 3.338], [5.796, 1.071, 5.37], [8.111, 6.56, 6.468], [3.624, 9.637, 8.98], [4.569, 4.838, 10.437], [5.001, 9.221, 6.338], [5.612, 6.304, 3.49], [9.44, 6.706, 0.31], [2.605, 4.846, 7.412], [3.083, 1.066, 6.835], [6.886, 8.367, 4.555], [4.686, 3.171, 7.332], [0.799, 6.091, 3.169], [0.148, 6.622, 8.533], [6.088, 8.131, 9.286]], "Zn": [[6.601, 1.219, 1.697], [2.489, 2.942, 7.954], [8.037, 9.104, 3.205], [1.042, 4.433, 2.127], [1.403, 8.57, 5.253], [10.662, 9.894, 3.098], [1.736, 4.802, 5.628], [6.255, 2.992, 4.934], [3.997, 7.6, 6.055], [2.277, 10.043, 7.569], [2.077, 6.619, 8.145], [9.72, 7.481, 7.151], [3.151, 10.224, 2.553]]}}, "structure_relaxed_by_dft": {"cubic_cell_side_angstrom": 10.693, "positions_angstrom": {"Ga": [[9.829, 2.751, 8.848], [1.698, 7.419, 2.386], [4.891, 1.406, 6.916], [3.756, 2.537, 2.801], [9.916, 10.36, 9.03], [8.238, 3.962, 2.525], [10.241, 8.329, 0.578], [7.589, 4.989, 7.295], [2.073, 1.316, 5.228], [9.931, 10.497, 6.061], [5.825, 9.961, 4.735], [6.979, 6.5, 4.893], [8.602, 1.115, 3.95], [1.811, 1.0, 10.251], [3.057, 5.646, 0.404], [7.042, 1.09, 9.379], [9.828, 2.093, 1.238], [10.246, 3.154, 6.121], [10.498, 5.59, 9.971], [7.485, 4.136, 10.37], [8.25, 6.677, 1.747], [4.416, 4.827, 6.576], [10.074, 6.234, 4.385], [6.264, 8.979, 0.188], [5.113, 7.827, 2.541], [5.223, 9.33, 8.117], [3.022, 8.843, 10.521], [4.046, 5.235, 3.434], [5.246, 6.319, 9.186], [4.608, 2.94, 10.419]], "O": [[10.418, 7.721, 5.34], [9.919, 0.865, 2.571], [6.913, 7.995, 1.644], [9.203, 10.017, 4.469], [6.336, 2.762, 9.724], [4.598, 3.544, 4.084], [10.045, 3.67, 2.242], [7.038, 0.136, 3.244], [4.855, 6.439, 7.396], [6.905, 5.356, 9.02], [3.071, 2.254, 9.686], [9.611, 8.215, 2.359], [4.5, 9.244, 3.579], [9.517, 9.447, 7.483], [1.316, 5.086, 0.231], [1.045, 10.593, 8.948], [7.344, 5.064, 1.3], [6.67, 0.032, 0.132], [7.799, 2.837, 3.868], [4.859, 2.11, 1.395], [2.951, 4.126, 2.184], [7.992, 2.509, 1.081], [2.464, 10.474, 0.762], [3.408, 6.641, 2.099], [0.238, 1.981, 10.503], [9.337, 4.13, 9.977], [2.885, 1.133, 3.563], [3.395, 5.827, 5.097], [1.381, 8.001, 0.633], [8.803, 1.186, 8.896], [4.563, 8.729, 0.935], [6.318, 4.81, 5.82], [9.327, 9.657, 10.562], [10.473, 4.927, 5.591], [1.078, 10.492, 5.707], [8.744, 3.58, 7.371], [1.291, 2.935, 5.112], [5.915, 0.388, 8.11], [2.317, 8.122, 6.859], [3.354, 6.987, 9.762], [0.54, 2.696, 7.705], [9.413, 1.55, 5.639], [8.411, 5.891, 3.534], [1.671, 8.992, 3.334], [5.777, 1.079, 5.35], [8.105, 6.544, 6.448], [3.619, 9.641, 8.96], [4.577, 4.828, 10.417], [4.976, 9.215, 6.311], [5.604, 6.281, 3.48], [9.403, 6.692, 0.288], [2.598, 4.831, 7.385], [3.065, 1.083, 6.82], [6.872, 8.344, 4.548], [4.702, 3.173, 7.332], [0.81, 6.059, 3.179], [0.168, 6.62, 8.513], [6.092, 8.11, 9.259]], "Zn": [[6.583, 1.216, 1.703], [2.486, 2.934, 7.926], [8.023, 9.074, 3.184], [1.037, 4.407, 2.125], [1.416, 8.547, 5.237], [10.646, 9.867, 3.115], [1.718, 4.814, 5.6], [6.236, 2.985, 4.934], [3.995, 7.587, 6.007], [2.269, 10.023, 7.541], [2.093, 6.609, 8.125], [9.705, 7.453, 7.144], [3.156, 10.202, 2.547]]}}, "run_times": ["r²SCAN response to a field in our DFT code, 4 runs (101 atoms): 27 to 30 s each on one H100."]}